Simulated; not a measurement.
{"formula": "Sr2SnRuO6", "space_group": "Fm-3m", "property": "a calculation that gave no result", "of": {"calculation": "magnetocrystalline anisotropy", "settings": {"functional": "r2SCAN", "self-consistent": false}}, "method": {"name": "magnetocrystalline anisotropy, for the crystal as relaxed in r²SCAN", "program": "dft"}, "notes": ["The remaining notes are on the crystal's structure and ground state.", "Without a U, r²SCAN can turn an insulating oxide or halide with moments into a metal.", "The magnetic orders were compared without spin–orbit coupling, which is strong on Ru, and can change which is lowest.", "r²SCAN can give a metal moments that are too large, or that the real one lacks, and can choose the wrong order."], "caution": "The crystal's structure or ground state is in some doubt; see the notes after the results.", "structure": {"cell": {"a": 8.012}, "sites": [["Sr", "8c", 0.25, 0.25, 0.25], ["Sn", "4a", 0, 0, 0], ["Ru", "4b", 0.5, 0.5, 0.5], ["O", "24e", 0.2524, 0, 0]], "relaxed_in": "r²SCAN", "starting_structure": "a calculated one from the Alexandria database"}, "ground_state": {"method": "r²SCAN", "program": "dft", "energy_above_hull_meV_per_atom": 76, "magnetic_order": "antiferromagnetic"}, "notes_on_the_results": {"notes": ["The anisotropy is not settled, since the spins' response to spin–orbit coupling could not be solved in second variation. Self-consistent runs, which don't need that response, weren't made.", "The remaining notes are on the crystal's structure and ground state.", "In its magnetic order, a distortion strains the crystal by up to 1.2% and shifts atoms by up to 0.03 Å, which is averaged out in the structure that is given.", "Spin–orbit coupling takes the ground state's density of states at the Fermi level from 0.06 to 0.09 per eV per atom."]}, "run_times": {"this_calculation": ["r²SCAN single point with force-theorem magnetic anisotropy, stopped by an error (20 atoms, 64 k-points, spin-polarised): 46 s on 16 vCPUs (Intel Xeon).", "r²SCAN single point (20 atoms, 64 k-points, spin-polarised): 77 s on 4 vCPUs (Intel Xeon).", "r²SCAN single point (20 atoms, 245 k-points, spin-polarised): 47 s on 16 vCPUs (Intel Xeon).", "pymatgen, Ewald sums of magnetic dipoles: 1 s on 4 vCPUs (AMD EPYC).", "Together these used 30 vCPU-minutes."]}}